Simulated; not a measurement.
{"formula": "Hf2MoAu", "space_group": "P4/mmm", "property": "Mössbauer parameters", "of": {"nucleus": "197Au"}, "method": {"name": "r²SCAN", "program": "dft", "known_error": "Those of linear gold(I) were 11 to 38% too small, and those of square-planar gold(III) up to 1.9 mm/s off, most of all where the measured one is near zero."}, "notes": ["Spin–orbit coupling is left out, which can move the gradients at and beside Hf and Au. In our tests it moved some heavy elements' by next to nothing, and Bi's in Bi₂Se₃ by over half.", "The line was fitted to shifts from −1.47 to +2.45 mm/s, so one outside that range may be further off."], "structure": {"cell": {"a": 3.383, "c": 6.543}, "sites": [["Hf", "2g", 0, 0, 0.2351], ["Mo", "1c", 0.5, 0.5, 0], ["Au", "1d", 0.5, 0.5, 0.5]], "relaxed_in": "r²SCAN", "starting_structure": "a calculated one from the Open Quantum Materials Database"}, "values": {"sites": {"Au": {"isomer_shift_mm_per_s": null, "quadrupole_splitting_mm_per_s": -2.65, "Vzz_1e21_V_per_m2": -24.9, "asymmetry": 0, "Vzz_axis": "along c (towards a neighbouring Mo)"}}}, "ground_state": {"method": "r²SCAN", "program": "dft", "energy_above_hull_meV_per_atom": 0, "magnetic_order": "none"}, "notes_on_the_results": {"notes": ["The parameters are for atoms at rest. Velocities are for the γ ray of 77.3 keV. The splitting has the sign of eQVzz, for the ground level's tabulated quadrupole moment Q of +547 mb (Stone, IAEA, INDC(NDS)-0833, 2021).", "At Au the isomer shift comes out as +5.49 mm/s.", "By Löwdin's projections in the DFT code, Au's d orbitals hold 9.51 electrons, and dxy + dx²−y² − (dxz + dyz)/2 − dz² is +0.03, with z along the axis of Vzz. These counts move charge from anions to cations, so they compare only between sites with like neighbours, and to about 0.03 electron. A positive imbalance makes Vzz more positive, but uneven p orbitals, which aren't counted, often outweigh it.", "The isomer shift is against a source in Pt, from the density at the nucleus by a straight line that is fitted to the measured shifts of 12 sites. It misses those by nearly a fifth of their range, so the shift isn't given as a value."]}, "run_times": {"this_property": ["r²SCAN single point with electric field gradients (4 atoms, 12,696 k-points): 3.0 min on 4 vCPUs (Intel Xeon).", "r²SCAN single point with electric field gradients on a coarser k-mesh as a check (4 atoms, 5,202 k-points): 50 s on 4 vCPUs (Intel Xeon).", "r²SCAN single point (4 atoms, 2,744 k-points): 25 s on 4 vCPUs (AMD EPYC).", "Together these used 17 vCPU-minutes."]}}